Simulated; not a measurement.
{"formula": "AgGaSe2", "space_group": "I-42d", "property": "point defect", "of": {"defect": "Co on Ga's site"}, "method": {"name": "DD-RSH-CAM supercell at one k-point, with the atoms held where r²SCAN left them after a search in PBEsol, and corrected for its size", "program": "VASP 6.6.1, with our DFT code for the band gap and the permittivities, and pydefect 0.10.1 for the correction", "known_error": "Only four levels of V to Ni in semiconductors were checked, which were 0.5 eV from measured ones on average and up to 1.2."}, "notes": ["VASP then ran DD-RSH-CAM on four of the defect's structures and on the perfect cell, with the atoms held. Those are the states that were stable in r²SCAN or might become so, and the hybrid hasn't tested any other charge. The valence-band top is the perfect cell's highest level, moved by r²SCAN's step from its k-point to the true top, and the gap of 1.9 eV is DD-RSH-CAM's by our DFT code. DD-RSH-CAM's share of exact exchange falls from 100% at short range to 13% at long range, which is the inverse of the crystal's electronic permittivity, and is half way between at 0.4 Å.", "Where Co has a partly filled d or f shell, its levels are less sure, since its structures and spins are r²SCAN's, and a hybrid too can misplace such a shell.", "An electron that might trap itself beside it wasn't sought. Only the nearest neighbours are listed, so longer bonds may be left out.", "The remaining notes are on the crystal's structure and ground state.", "r²SCAN puts Cu's and Ag's filled d levels too high, so such a compound's gap is typically 0.6 to 1.1 eV too narrow, and can close."], "caution": "Some of these results are doubtful; see the notes after them.", "values": {"host_band_gap_eV": 1.86, "stable_charges": [0, -1], "further_charges_may_be_stable": true, "transition_levels": [{"charges": "0/-1", "above_valence_band_eV": null, "below_conduction_band_eV": null}]}, "structure": {"cell": {"a": 6.016, "c": 10.995}, "sites": [["Ag", "4a", 0, 0, 0], ["Ga", "4b", 0, 0, 0.5], ["Se", "8d", 0.2823, 0.25, 0.125]], "relaxed_in": "r²SCAN", "starting_structure": "a measured one from the Crystallography Open Database"}, "ground_state": {"method": "r²SCAN", "program": "our DFT code", "energy_above_hull_meV_per_atom": 0, "magnetic_order": "none"}, "notes_on_the_results": {"notes": ["Charges from +2 to −2 were calculated, in a supercell of 48 atoms whose images lie 11.0 Å apart. There, at one mean-value k-point, away from Γ, VASP relaxed 23 defect structures with PBEsol, and then, with r²SCAN, the best at each charge that the defect held. A relaxation stops, often at its first step in the second functional, once it is predicted to gain under 4 meV more in the first or 8 meV in the second, and that gain is counted. One that runs out of steps may have up to 50 meV left. The size correction (after Kumagai and Oba) uses a static permittivity of 10.6.", "As the Fermi level rises through the gap, the defect's charge goes from 0 to −1. (0/−1) isn't settled: at a charge of 0, a further hole may well be held like the one before it, but this method can't show by how much. It isn't known whether the defect can turn positive.", "Counting from the valence-band top, the study from r²SCAN's energies, in HSE06's gap of 1.4 eV, has (0/−1) at 0.51 eV. That puts (0/−1) 0.89 eV below HSE06's conduction-band bottom.", "At a charge of −1, with three unpaired electrons and 97% of the atoms' spin on one Co, it has 4 Se at 2.39 Å, where Ga had 4 Se at 2.42 Å.", "At a charge of +1, DD-RSH-CAM leaves a force of 1.2 eV/Å, net of any in the perfect cell, on an atom of a localised state that misses being stable by 0.25 eV, so that state might gain up to some tenths of an eV by relaxing.", "These further numbers aren't settled. By DD-RSH-CAM's own states, at +2, +1, 0 and −1, (0/−1) lies 0.04 eV inside the valence band."]}, "run_times": {"this_property": ["Our DFT code, r²SCAN DFPT permittivity and Born charges with their ground state (8 atoms, 5×5×5 k-mesh, 5×5×5 k-mesh for the density and further k-points of its own for the field's response): 75 s on 4 vCPUs (Intel Xeon 6975P-C).", "Our DFT code, RPA@r²SCAN dielectric matrix at one q-point with its ground state (8 atoms, 4 k-points, 830 empty bands, 150 eV screening cutoff): 22 s on 16 vCPUs (AMD EPYC).", "Our DFT code, DD-RSH-CAM single point (8 atoms, 75 k-points): 48 s on 16 vCPUs (AMD EPYC).", "Our DFT code, DD-RSH-CAM's screened stand-in single point with band energies (8 atoms, 75 k-points, bands at 2 k-points): 63 s on 16 vCPUs (Intel Xeon).", "Our DFT code, r²SCAN single point (8 atoms, 75 k-points): 5 s on 4 vCPUs (Intel Xeon 6975P-C).", "Our DFT code, HSE06 single point with band energies (8 atoms, 75 k-points, bands at 2 k-points): 47 s on 16 vCPUs (AMD EPYC).", "Our DFT code, r²SCAN single point with band energies (8 atoms, 5×5×5 k-mesh, bands at 4 k-points): 12 s on 4 vCPUs (AMD EPYC).", "Our DFT code, r²SCAN DFPT Γ-point phonons, permittivity and Born charges with their ground state (8 atoms, 5×5×5 k-mesh, 5×5×5 k-mesh for the density and further k-points of its own for the field's response): 45 s on 16 vCPUs (AMD EPYC).", "pydefect, finite-size charge corrections, 30 runs: 2 to 3 s each on 4 vCPUs (AMD EPYC), summing to 67 s.", "Its runs, timed or not, include those on the perfect crystal, and the semilocal search for the defect's structures."]}}